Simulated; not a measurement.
{"formula": "Sc2ZrSb3", "space_group": "I4/mmm", "property": "optical response and colour of a metal", "method": {"name": "r²SCAN+rVV10", "program": "dft", "known_error": "In our tests on 21 metals, its reflectance near 633 nm missed the measured one by 4 percentage points in the median, but by 19 to 28 in copper, TiN and AuAl₂, and in an earlier test by 38 in VN."}, "notes": ["The spectrum is that of independent particles, without local fields or spin–orbit coupling. The free electrons' damping isn't calculated, but taken as 0.1 eV. The transitions between bands are smeared by 0.1 eV, and their lifetimes, which would smooth peaks and dips, are left out.", "A reflectance is a flat surface's at normal incidence, and the colour is that of its mirror reflection in daylight. They and ε are means over polarisations. The film is free-standing and has that mean ε, and the sunlight is AM1.5G. The sphere is far smaller than the wavelength, and a value for a range is a mean over photon energy.", "The lowest plasmon is taken as the first energy at which ε₁ rises through zero with an ε₂ under 2, or under 5 if that zero is sharp. The strongest peak of energy loss can lie far higher. Over 8 eV ε₁ often grazes zero, so the plasmon can be many eV wide, and another zero could have counted. Its energy hasn't been tested against measurement."], "values": {"unscreened_plasma_energy_of_free_electrons_eV": 3.79, "polarisation_of_plasmon_and_onset": "none, as they are those of the mean ε", "lowest_plasmon_eV": 16.09, "interband_onset_eV": null, "reflectance_percent": {"450 nm": 45, "550 nm": 44, "633 nm": 42, "650 nm": 42}, "permittivity_at_633_nm": {"ε1": 9.3, "ε2": 14}, "interband_ε2": {"0.5 eV": 13, "0.75 eV": 12, "1 eV": 11, "1.25 eV": 11, "1.5 eV": 12, "2 eV": 14, "3 eV": 14, "5 eV": 8.3}, "colour_CIELAB": {"L*": 72, "a*": -1, "b*": -1, "C*": 2}, "sunlight_absorbed_by_an_opaque_piece_percent": 55, "daylight_through_a_10_nm_film_percent": 29, "width_of_hyperbolic_range_eV": 0.0, "absorption_of_a_small_sphere_in_water_um2_per_um3": {"400 to 700 nm": 13, "700 to 1350 nm": 7.1}, "mean_interband_ε2_from_800_to_2500_nm": 12}, "structure": {"cell": {"a": 4.132, "c": 17.512}, "sites": [["Sc", "4e", 0, 0, 0.3333], ["Zr", "2a", 0, 0, 0], ["Sb", "2b", 0, 0, 0.5], ["Sb", "4e", 0, 0, 0.1668]], "relaxed_in": "r²SCAN+rVV10", "starting_structure": "a calculated one from the Alexandria database"}, "ground_state": {"method": "r²SCAN+rVV10", "program": "dft", "energy_above_hull_meV_per_atom": 33, "magnetic_order": "none"}, "notes_on_the_results": {"notes": ["The mean ε₁ first rises through zero at 0.95 eV, but with an ε₂ of 13 that is too damped to count as a plasmon. The lowest zero that is sharp, or has little loss, is the plasmon at 16.09 eV.", "Up to 8 eV, the mean ε₂ of the transitions between bands has local peaks of 16 at 2.6 eV and 7.6 at 6.4 eV. It is already over 1 at 0.3 eV, the lowest energy that is looked at, so no onset is given. A clear window, in which it stays under 1 just above the plasmon, is looked for only where the plasmon lies under 5 eV.", "The absorption of a small sphere of it in water has no strong, clear peak between 0.5 and 5 eV, but rises to 62 μm² per μm³ by 5 eV. The sphere's plasmon needs ε₁ near −3.5 and a small ε₂.", "From 6.05 eV to 6.27 eV, ε₁ is negative for one polarisation and positive for another, and that is the widest of several such stretches. But to count as hyperbolic it has to be larger in size than ε₂ in both, and no such range is 0.05 eV wide. Within that stretch it comes nearest at 6.18 eV, where ε is −0.47 + 7.1i across c and 0.43 + 6.8i along c."]}, "run_times": {"this_property": ["r²SCAN+rVV10 single point with independent-particle optics (6 atoms, 512 k-points, 98 bands, k·p interpolation between the k-points): 68 s on 4 vCPUs (AMD EPYC)."]}}